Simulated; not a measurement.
{"material": "amorphous Al₅₀Si₂₄Zr₂₀Y₆ oxynitride with 31% N", "family": "silicate glasses and oxynitrides", "design": {"base": "Al", "second": "Si", "second_percent": 24, "third": "Y", "third_percent": 6, "fourth": "Zr", "fourth_percent": 20, "nitrogen": 31}, "nominal_atomic_percent": {"Al": 20.09, "N": 18.55, "O": 41.28, "Si": 9.64, "Y": 2.41, "Zr": 8.03}, "method": "One cell of this glass, which learned potentials quenched from the melt and DFT then relaxed. One cell's values scatter about the glass's. Springs kept the hot anions from pairing. So fast a quench leaves more disorder than a real glass has, and the composition may really crystallise or unmix. VASP then calculated the cells in r²SCAN+rVV10 at one k-point, without spin. A cell counts as relaxed if no force is over 0.15 eV/Å. A learned potential proposes how the ions follow a strain or a field, and directions in which it slides are pinned. That can leave one cell's modulus a fifth too high. The moduli are Voigt's averages, an upper bound. Neighbours are counted within 1.32 times the cation's usual distance to its three nearest anions, and their means are over the cations. The mean bond length averages each kind of bond's median. The formation energy is from the elements' crystals and molecules, whose runs had their own cutoff and k-meshes, with no correction. The electrons' responses are plain r²SCAN's. The spectrum is of independent electrons on a finer mesh, with the empty bands raised by HSE06's shift. Tauc's line is fitted where α is 30,000 to 200,000 per cm, and no gap is given where it ends well below the cells' lowest transitions. The index is at 633 nm, from ε∞ in a finite field, with that spectrum's dispersion.", "check_against_measurements": {"summary": "Against measurements on dense films and bulk glasses of oxides and oxynitrides, this method's mean error, and its root-mean-square error in a change, were: density 1% low and 5% (45 cases); Young's modulus 18% low and 21% (29 cases); index 1% high and 3% (34 cases); dielectric constant κ 3% low and 37% (76 cases); Tauc gap 13% low and 23% (31 cases, and 1 with no value). Over amorphous materials of all sorts, they were 1% high and 2% for 50 bond lengths, and 1% high and 13% for 53 coordination numbers. No formation energy or thermal conductivity was compared.", "properties": {"density": {"bar": "met", "least_change_taken_as_resolved": "12%"}, "Young's modulus": {"bar": "missed, with an error in a change of 21% (23% among films), against a bar of 11% and 64% for predicting no change", "least_change_taken_as_resolved": "26%"}, "refractive index": {"bar": "missed, with an error in a change of 4.1% among films, against a bar of 3.5% and 19% for predicting no change", "least_change_taken_as_resolved": "7%"}, "dielectric constant κ": {"bar": "missed, with an error in a change of 37% (45% among films), against a bar of 15% and 90% for predicting no change", "least_change_taken_as_resolved": "57%"}, "Tauc gap": {"bar": "missed, with an error in a change of 23%, against a bar of 9% and 39% for predicting no change", "least_change_taken_as_resolved": "26%"}, "mean bond length": {"bar": "missed, with an error in a change of 2.7% among films, against a bar of 2% and 22% for predicting no change", "least_change_taken_as_resolved": "4%"}, "mean coordination number": {"bar": "missed, with an error in a change of 13% (15% among films), against a bar of 10% and 69% for predicting no change", "least_change_taken_as_resolved": "17%"}}}, "atoms_in_the_cell": {"Al": 20, "N": 19, "O": 42, "Si": 10, "Y": 3, "Zr": 8}, "density_g_per_cm3": 3.958, "youngs_modulus_gpa": 158.896, "mean_coordination": 4.951, "mean_bond_length_angstrom": 1.954, "formation_energy_ev_per_atom": -2.646, "static_dielectric_constant": 12.787, "refractive_index": 1.984, "tauc_gap_ev": 4.395, "bulk_modulus_gpa": 115.399, "shear_modulus_gpa": 62.532, "electronic_dielectric_constant": 3.816, "hse06_gap_between_levels_at_gamma_ev": 4.449, "failures": [], "structure_from_the_learned_potential": {"cubic_cell_side_angstrom": 10.507, "positions_angstrom": {"Al": [[7.893, 7.1, 7.179], [7.246, 9.427, 4.974], [3.222, 8.297, 2.081], [3.1, 3.848, 2.41], [4.68, 7.227, 4.767], [7.029, 4.831, 4.806], [8.733, 2.905, 0.366], [8.731, 4.608, 7.993], [6.939, 1.834, 5.34], [3.325, 3.777, 5.158], [2.209, 8.784, 6.365], [5.02, 6.404, 1.418], [7.726, 10.093, 2.151], [8.463, 5.534, 2.012], [1.818, 6.205, 4.201], [1.144, 9.209, 3.482], [9.68, 9.901, 6.354], [4.547, 10.125, 4.294], [6.528, 2.898, 9.21], [5.202, 9.722, 7.048]], "N": [[4.824, 3.106, 8.534], [9.515, 10.118, 8.222], [5.792, 0.967, 4.102], [2.918, 7.12, 5.766], [1.472, 5.501, 7.865], [9.864, 3.685, 6.884], [4.333, 4.522, 1.095], [8.411, 8.366, 5.997], [8.394, 5.706, 3.833], [5.465, 8.931, 5.357], [6.773, 5.413, 1.334], [6.895, 2.803, 0.468], [0.395, 8.529, 10.315], [3.38, 2.527, 3.75], [9.041, 6.432, 8.462], [8.444, 0.505, 5.258], [1.737, 3.119, 1.293], [9.153, 6.704, 0.75], [6.313, 7.027, 8.151]], "O": [[2.023, 9.72, 1.988], [7.779, 1.865, 8.447], [9.475, 4.013, 1.579], [1.104, 5.354, 0.255], [4.497, 1.553, 1.653], [6.006, 9.562, 8.601], [2.807, 10.118, 4.947], [10.365, 2.448, 4.175], [0.495, 8.924, 5.28], [10.215, 8.37, 2.639], [5.86, 3.43, 2.978], [0.232, 6.178, 5.124], [3.702, 4.761, 6.583], [7.918, 3.264, 4.759], [1.447, 2.923, 8.368], [1.538, 3.7, 5.65], [5.652, 5.849, 5.258], [7.059, 4.575, 8.817], [5.978, 7.604, 0.263], [9.653, 1.437, 0.009], [7.729, 5.345, 6.488], [4.621, 7.157, 2.987], [5.784, 3.234, 6.026], [0.719, 5.098, 2.974], [7.716, 8.864, 3.391], [0.501, 0.874, 6.484], [3.106, 5.019, 3.858], [8.658, 9.407, 0.825], [4.045, 9.947, 10.488], [8.591, 1.055, 2.586], [4.447, 9.624, 2.574], [3.566, 7.342, 0.624], [1.159, 8.465, 7.879], [2.084, 7.683, 3.318], [3.626, 9.157, 7.548], [9.413, 3.711, 9.425], [3.848, 6.316, 8.462], [5.666, 0.925, 6.797], [3.37, 2.136, 6.305], [6.431, 10.432, 1.039], [0.409, 0.339, 3.61], [1.224, 0.446, 9.292]], "Si": [[4.798, 2.306, 7.047], [5.963, 3.919, 1.367], [0.982, 4.002, 7.226], [2.872, 6.09, 7.125], [9.769, 8.242, 1.038], [0.625, 4.384, 1.504], [4.929, 2.071, 3.193], [9.439, 1.102, 3.939], [0.468, 9.541, 8.936], [4.838, 0.017, 1.232]], "Y": [[1.173, 0.89, 0.943], [7.68, 10.476, 9.555], [2.897, 4.111, 9.773]], "Zr": [[4.569, 8.207, 9.376], [1.711, 1.462, 5.055], [7.401, 6.397, 9.968], [10.095, 1.805, 8.407], [5.626, 5.246, 7.393], [9.823, 4.28, 4.815], [0.311, 6.641, 9.373], [9.338, 7.496, 4.36]]}}, "structure_relaxed_by_dft": {"cubic_cell_side_angstrom": 10.494, "positions_angstrom": {"Al": [[7.867, 7.096, 7.168], [7.233, 9.419, 4.953], [3.22, 8.282, 2.088], [3.101, 3.852, 2.413], [4.666, 7.208, 4.764], [7.016, 4.819, 4.805], [8.746, 2.887, 0.381], [8.718, 4.612, 8.003], [6.917, 1.82, 5.35], [3.339, 3.761, 5.164], [2.2, 8.766, 6.351], [5.021, 6.4, 1.413], [7.718, 10.078, 2.127], [8.467, 5.519, 2.011], [1.818, 6.187, 4.193], [1.153, 9.21, 3.495], [9.663, 9.889, 6.339], [4.535, 10.105, 4.284], [6.528, 2.901, 9.213], [5.193, 9.702, 7.037]], "N": [[4.828, 3.099, 8.537], [9.493, 10.083, 8.208], [5.791, 0.955, 4.089], [2.924, 7.106, 5.759], [1.451, 5.502, 7.845], [9.849, 3.681, 6.89], [4.338, 4.525, 1.102], [8.393, 8.352, 5.976], [8.379, 5.696, 3.832], [5.457, 8.905, 5.351], [6.774, 5.413, 1.323], [6.902, 2.791, 0.477], [0.422, 8.535, 10.306], [3.376, 2.516, 3.752], [9.018, 6.446, 8.455], [8.427, 0.498, 5.245], [1.751, 3.113, 1.289], [9.166, 6.696, 0.762], [6.281, 7.036, 8.143]], "O": [[2.024, 9.71, 1.996], [7.778, 1.882, 8.423], [9.478, 4.006, 1.584], [1.106, 5.348, 0.24], [4.492, 1.562, 1.654], [5.991, 9.561, 8.597], [2.791, 10.082, 4.921], [10.346, 2.457, 4.155], [0.495, 8.912, 5.285], [10.214, 8.378, 2.638], [5.857, 3.44, 2.989], [0.239, 6.164, 5.121], [3.681, 4.745, 6.599], [7.904, 3.252, 4.794], [1.453, 2.926, 8.376], [1.535, 3.687, 5.65], [5.638, 5.833, 5.264], [7.042, 4.583, 8.83], [5.961, 7.613, 0.276], [9.681, 1.432, 0.001], [7.706, 5.332, 6.498], [4.61, 7.152, 2.982], [5.734, 3.229, 6.01], [0.738, 5.113, 2.955], [7.714, 8.858, 3.374], [0.474, 0.887, 6.473], [3.109, 5.004, 3.868], [8.645, 9.379, 0.8], [4.011, 9.974, 10.461], [8.576, 1.056, 2.565], [4.441, 9.615, 2.56], [3.557, 7.342, 0.617], [1.156, 8.425, 7.866], [2.081, 7.676, 3.325], [3.611, 9.146, 7.534], [9.407, 3.717, 9.427], [3.824, 6.303, 8.47], [5.663, 0.917, 6.779], [3.351, 2.118, 6.31], [6.417, 10.414, 1.023], [0.398, 0.337, 3.63], [1.244, 0.433, 9.216]], "Si": [[4.778, 2.29, 7.058], [5.969, 3.913, 1.369], [0.981, 3.994, 7.226], [2.856, 6.085, 7.121], [9.78, 8.239, 1.038], [0.637, 4.377, 1.492], [4.928, 2.072, 3.203], [9.415, 1.104, 3.927], [0.466, 9.517, 8.909], [4.825, 0.027, 1.22]], "Y": [[1.264, 0.868, 0.869], [7.671, 10.472, 9.535], [2.904, 4.124, 9.751]], "Zr": [[4.545, 8.2, 9.365], [1.696, 1.464, 5.044], [7.403, 6.434, 9.977], [10.082, 1.805, 8.39], [5.613, 5.236, 7.39], [9.809, 4.274, 4.822], [0.313, 6.642, 9.353], [9.332, 7.488, 4.348]]}}, "run_times": ["melt and quench on the learned potential PET-MAD-S 1.6 (with VASP's single points, to correct its pressure), 6 runs (97 to 102 atoms): 4,363 to 7,071 s each on 4 vCPUs (AMD EPYC).", "r²SCAN+rVV10 relaxation in VASP, 6 runs (97 to 102 atoms): 242 to 807 s each on 16 vCPUs (AMD EPYC, Intel Xeon).", "r²SCAN response to a field in VASP, 4 runs (97 to 102 atoms): 809 to 1,840 s each on 16 vCPUs (AMD EPYC, Intel Xeon).", "r²SCAN+rVV10 force constants in VASP, 4 runs (97 to 102 atoms): 469 to 669 s each on 16 vCPUs (AMD EPYC).", "r²SCAN+rVV10 elastic constants in VASP, 6 runs (97 to 102 atoms): 725 to 1,243 s each on 16 vCPUs (AMD EPYC, Intel Xeon).", "HSE06 levels in VASP, 4 runs (97 to 102 atoms): 108 to 189 s each on 16 vCPUs (AMD EPYC, Intel Xeon).", "r²SCAN optical spectrum in VASP, 4 runs (97 to 102 atoms): 362 to 618 s each on 16 vCPUs (AMD EPYC)."]}